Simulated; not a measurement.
{"formula": "Zr5Sn3", "space_group": "P6_3/mcm", "property": "vacancy", "of": {"defect": "Zr vacancy", "site": ["Zr", "4d", "1/3", "2/3", 0], "charge": 0}, "method": {"name": "r²SCAN supercell, relaxed in a fixed cell", "program": "dft", "known_error": "In 25 pure metals the vacancy's energy was 0.3 eV from the measured one on average and up to 1.1 eV off; no alloy or metallic compound was checked, and of magnetic compounds only two oxides, whose O vacancies were 0.3 and 0.9 eV too high."}, "notes": ["It is in a supercell of 48 atoms that repeats every 10.3 Å.", "In the compound the chemical potential of Zr is at most its element's, and wherever it is lower, the vacancy costs less by as much.", "An element's sites are numbered in the order in which the structure lists them.", "The values leave out spin–orbit coupling."], "caution": "Some of these results are doubtful; see the notes after them.", "values": {"formation_energy_with_its_atom_put_in_its_element_eV": 2.24, "the_same_with_no_atom_moved_eV": 2.45, "element_as": "ω-Zr (space group P6/mmm, lower in r²SCAN than its usual form)", "change_of_net_moment_muB": null}, "structure": {"cell": {"a": 8.521, "c": 5.795}, "sites": [["Zr", "4d", "1/3", "2/3", 0], ["Zr", "6g", 0.2484, 0, 0.25], ["Sn", "6g", 0.6089, 0, 0.25]], "relaxed_in": "r²SCAN", "starting_structure": "a calculated one from the Materials Project"}, "ground_state": {"method": "r²SCAN", "program": "dft", "energy_above_hull_meV_per_atom": 0, "magnetic_order": "none"}, "notes_on_the_results": {"notes": ["Of the sites that DFT relaxed, the cheapest is Zr1.", "Relaxing moves the nearest atoms: 2 Zr by 0.09 Å inwards; 6 Sn by 0.08 Å inwards.", "A learned potential (PET-OMat) gave DFT its first guesses, and found no other low minimum by pushing the atoms around this vacancy. Also relaxed: Zr2, 0.45 eV higher (its largest move is Sn's 0.20 Å). That comparison is only on the relaxation's coarser k-points.", "It came out with a moment of 1.1 μB, which isn't settled, since r²SCAN gives false moments to some non-magnetic metals."]}, "run_times": {"this_property": ["The learned potential PET-OMat, relaxations of a supercell with a vacancy (47 atoms, 2 defect positions): 24 s on 16 vCPUs (Intel Xeon).", "r²SCAN relaxation in a fixed cell, 4 runs (3×3×3 k-mesh): from 31 s (48 atoms, 4 steps) to 65 s (47 atoms, 5 steps) on 16 vCPUs (AMD EPYC), summing to 3.2 min.", "r²SCAN single point, 8 runs: from 18 s (16 atoms, 384 k-points) to 2.5 min (47 atoms, 128 k-points, spin-polarised) on 16 vCPUs (AMD EPYC), summing to 9.3 min.", "r²SCAN single point (16 atoms, 81 k-points): 14 s on 4 vCPUs (AMD EPYC).", "Together these used 3.5 vCPU-hours.", "Its runs, timed or not, include those on the perfect crystal, but not any shared ones behind its element's energy."]}}